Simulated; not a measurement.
{"formula": "Ca2YZn6", "space_group": "P6/mmm", "property": "electric field gradients and quadrupole couplings", "method": {"name": "r²SCAN", "program": "dft", "known_error": "In our tests on 74 crystals, 83 quadrupole couplings of various elements lay typically 10% from the measured ones, and within 25% four times in five, though small ones can be far off."}, "notes": ["The gradients are for atoms at rest. Vzz is the tensor's principal value of largest size. A coupling is the size of eQVzz/h, for the isotope's tabulated quadrupole moment Q (Stone, IAEA, INDC(NDS)-0833, 2021)."], "caution": "Some of these results are doubtful; see the notes after them.", "values": {"sites": {"Ca": {"Vzz_1e21_V_per_m2": -0.6, "asymmetry": 0.0, "isotope": "43Ca", "quadrupole_coupling_size_MHz": 0.591, "highest_NQR_line_MHz": 0.127}, "Y": {"Vzz_1e21_V_per_m2": -3.67, "asymmetry": 0.0}, "Zn": {"Vzz_1e21_V_per_m2": 7.54, "asymmetry": 0.34, "Vzz_axis": "along c", "isotope": "67Zn", "quadrupole_coupling_size_MHz": 22.3, "highest_NQR_line_MHz": 6.53}}}, "structure": {"cell": {"a": 7.666, "c": 3.686}, "sites": [["Ca", "2c", "1/3", "2/3", 0], ["Y", "1a", 0, 0, 0], ["Zn", "6k", 0.3328, 0, 0.5]], "relaxed_in": "r²SCAN", "starting_structure": "a calculated one from the Alexandria database"}, "ground_state": {"method": "r²SCAN", "program": "dft", "energy_above_hull_meV_per_atom": 35, "magnetic_order": "none"}, "notes_on_the_results": {"notes": ["At Ca and Y, a coarser mesh of k-points may change the gradient by up to a quarter, or by 0.04 × 10²¹ V/m² where it is small."]}, "run_times": {"this_property": ["r²SCAN single point with electric field gradients (9 atoms, 2,662 k-points): 13 s on 16 vCPUs (AMD EPYC).", "r²SCAN single point with electric field gradients (9 atoms, 1,377 k-points): 27 s on 4 vCPUs (AMD EPYC).", "Together these used 5.3 vCPU-minutes."]}}